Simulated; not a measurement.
{"material": "AgMg(110) on Si-ended Mo₃Si(110) (A15 structure)", "family": "metal films on silicides and a germanide", "design": {"metal": "AgMg(110)", "substrate": "Mo3Si(110):Si"}, "interface": "AgMg(110) on Si-ended Mo₃Si(110) (A15 structure)", "metal_structure": "caesium chloride", "model": "A clean film on a clean face, at 0 K. It is strained to a common cell with at least six of its atoms to a layer, and never to a smaller one or a multiple of that, even where the two lattices match, so it usually meets the face at many different sites. The work of adhesion is the work to part them, or twice the metal's surface energy if that is less. The contact angle follows from it by the Young–Dupré equation.", "method": "r²SCAN+rVV10 with PAW at 450 eV, in the DFT code. The learned potential PET-MAD searched for the face's reconstruction and the film's placing, and DFT relaxed the lowest that it found, with the ceramic's lower half held and the film's outer layers rigid. There is no dipole correction. Each material's crystal and surface energy, and an insulator's band edges, were calculated once beforehand, and aren't among this design's timed runs.", "check_against_measurements": {"summary": "No measurement of wetting was found for these crystals, so the values are unchecked. On insulating oxides and halides, the same method's changes were 0.73 J/m² off, against 0.84 for predicting none.", "properties": {}}, "known_limit": "The work to part is the strained film's, while the metal's surface energy is the unstrained one. The contact angle, the cap on the work of adhesion and any interface energy therefore mix the two, and may be biased where the strain changes the film's area by over 5%, as it does in this cell. The size of that bias wasn't calculated.", "warnings": ["This face's ending names its highest atoms, or an ionic crystal's highest cation, which needn't make up its whole outer plane.", "The film is perfectly ordered, and none of its elements is let gather at a face. Its contact angle is only formal."], "work_of_adhesion_J_per_m2": 2.18, "work_to_part_J_per_m2": 2.19, "work_to_part_before_sides_relax_J_per_m2": 2.43, "work_to_part_by_PET_MAD_J_per_m2": 1.92, "given_back_as_sides_relax_J_per_m2": {"film": 0.19, "ceramic": 0.04}, "contact_angle_degrees": 0, "metal_surface_energy_J_per_m2": 1.09, "ceramic_surface_energy_mean_of_both_faces_J_per_m2": 3.19, "first_layer_above_highest_ceramic_atom_angstrom": 1.87, "first_layer_to_nearest_ceramic_atom": {"Ag–Mo": {"least_angstrom": 2.96, "mean_angstrom": 3.0, "film_atoms": 6, "film_atoms_near_the_least": 6, "near_means_within_angstrom": 0.35}, "Ag–Si": {"least_angstrom": 2.49, "mean_angstrom": 2.57, "film_atoms": 6, "film_atoms_near_the_least": 6, "near_means_within_angstrom": 0.35}, "Mg–Mo": {"least_angstrom": 2.87, "mean_angstrom": 3.09, "film_atoms": 6, "film_atoms_near_the_least": 4, "near_means_within_angstrom": 0.35}, "Mg–Si": {"least_angstrom": 2.53, "mean_angstrom": 2.72, "film_atoms": 6, "film_atoms_near_the_least": 6, "near_means_within_angstrom": 0.35}}, "in_the_top_angstrom_of_a_cell_of_the_bare_face": "2 Si and 2 Mo", "area_angstrom2": 100.8, "film_principal_strains": [0.0483, 0.0483], "angle_as_laid_between_film_shortest_in_plane_bond_and_face_shortest_repeat_degrees": 35.3, "k_mesh": [3, 2, 1], "crystals": ["Mo₃Si is indexed in Pm-3n, with a = 4.874 Å, as DFT relaxed it. It started from the Crystallography Open Database's entry 1539541, which PET-MAD relaxed first.", "AgMg is indexed in Pm-3m, with a = 3.288 Å, as DFT relaxed it. It started from the Crystallography Open Database's entry 1509456, which PET-MAD relaxed first."], "structure_relaxed_by_PET_MAD": {"cell_angstrom": [[-6.893, 4.874, 0.0], [-6.893, -9.748, 0.0], [0.0, 0.0, 28.94]], "elements": ["Mo", "Mo", "Mo", "Mo", "Mo", "Mo", "Mo", "Mo", "Mo", "Mo", "Mo", "Mo", "Mo", "Mo", "Mo", "Mo", "Mo", "Mo", "Si", "Si", "Si", "Si", "Si", "Si", "Mo", "Mo", "Mo", "Mo", "Mo", "Mo", "Mo", "Mo", "Mo", "Mo", "Mo", "Mo", "Mo", "Mo", "Mo", "Mo", "Mo", "Mo", "Si", "Si", "Si", "Si", "Si", "Si", "Mo", "Mo", "Mo", "Mo", "Mo", "Mo", "Mo", "Mo", "Mo", "Mo", "Mo", "Mo", "Mo", "Mo", "Mo", "Mo", "Mo", "Mo", "Si", "Si", "Si", "Si", "Si", "Si", "Mg", "Mg", "Mg", "Mg", "Mg", "Mg", "Ag", "Ag", "Ag", "Ag", "Ag", "Ag", "Mg", "Mg", "Mg", "Mg", "Mg", "Mg", "Ag", "Ag", "Ag", "Ag", "Ag", "Ag", "Mg", "Mg", "Mg", "Mg", "Mg", "Mg", "Ag", "Ag", "Ag", "Ag", "Ag", "Ag", "Mg", "Mg", "Mg", "Mg", "Mg", "Mg", "Ag", "Ag", "Ag", "Ag", "Ag", "Ag"], "positions_angstrom": [[-9.692, -2.466, 5.5], [-9.692, -7.34, 5.5], [-2.799, -2.466, 5.5], [-7.54, -4.854, 5.501], [-0.647, 0.02, 5.501], [-7.54, 0.02, 5.501], [-12.064, -3.655, 6.388], [-5.171, 1.219, 6.388], [-5.171, -3.655, 6.388], [-5.169, -6.092, 6.397], [-12.062, -6.092, 6.397], [-5.169, -1.218, 6.397], [-7.81, -2.436, 6.957], [-7.81, -7.31, 6.957], [-7.81, 2.439, 6.957], [-9.422, -4.875, 6.958], [-2.529, -0.001, 6.958], [-9.422, -0.001, 6.958], [-6.9, -4.874, 8.002], [-0.007, 0.001, 8.002], [-6.9, 0.001, 8.002], [-10.332, -2.438, 8.001], [-10.332, -7.312, 8.001], [-3.439, -2.438, 8.001], [-6.081, -7.311, 8.815], [-6.081, 2.437, 8.815], [-6.081, -2.437, 8.815], [-11.152, -4.874, 8.815], [-4.259, -0.0, 8.815], [-4.259, -4.874, 8.815], [-8.616, -3.656, 9.665], [-1.723, 1.218, 9.665], [-8.616, 1.218, 9.665], [-8.616, -1.218, 9.665], [-8.616, -6.093, 9.665], [-1.723, -1.218, 9.665], [-11.238, -2.436, 10.56], [-4.337, 2.436, 10.568], [-4.329, -2.436, 10.564], [-12.905, -4.876, 10.569], [-6.004, 0.004, 10.566], [-5.996, -4.873, 10.56], [-10.344, -4.878, 11.415], [-3.428, 0.0, 11.429], [-3.443, -4.87, 11.436], [-6.896, -7.311, 11.432], [-6.907, 2.44, 11.433], [-6.888, -2.43, 11.415], [-9.424, -2.431, 12.235], [-9.391, -7.312, 12.252], [-2.522, -2.446, 12.29], [-7.807, -4.876, 12.234], [-0.928, 0.008, 12.293], [-7.842, 0.001, 12.25], [-12.078, -3.66, 13.106], [-5.163, 1.216, 13.086], [-5.158, -3.656, 13.106], [-5.175, -6.094, 13.118], [-12.084, -6.088, 13.109], [-5.15, -1.229, 13.093], [-7.667, -2.432, 14.007], [-7.62, -7.293, 14.116], [-7.647, 2.404, 14.073], [-9.563, -4.862, 13.994], [-2.705, 0.037, 14.084], [-9.603, -0.017, 14.124], [-6.974, -4.813, 14.617], [-0.064, -0.033, 14.697], [-6.911, -0.052, 14.554], [-10.275, -2.493, 14.605], [-10.302, -7.239, 14.567], [-3.398, -2.409, 14.704], [-9.646, 6.54, 16.871], [-13.104, 2.102, 16.428], [-8.613, 3.617, 16.663], [-18.088, 0.23, 16.299], [-12.117, -1.275, 16.318], [-14.619, 5.507, 16.851], [-11.678, 4.561, 16.131], [-15.153, -0.74, 16.65], [-10.489, 1.049, 16.827], [-12.46, 7.393, 16.113], [-13.776, -3.557, 16.85], [-15.981, 3.041, 16.694], [-12.125, 6.036, 18.786], [-15.554, 1.155, 18.801], [-11.016, 2.942, 18.798], [-6.293, 4.284, 18.8], [-14.366, -2.005, 18.976], [-9.864, -0.511, 18.971], [-9.017, 5.161, 19.013], [-12.664, 0.423, 18.725], [-8.271, 2.05, 19.008], [-17.302, -1.197, 18.734], [-11.535, -2.974, 18.684], [-13.853, 3.554, 18.786], [-9.803, 6.858, 21.115], [-13.25, 1.984, 21.115], [-8.654, 3.609, 21.115], [-17.845, 0.359, 21.115], [-12.101, -1.265, 21.115], [-14.399, 5.233, 21.115], [-11.527, 4.421, 21.115], [-14.973, -0.453, 21.115], [-10.378, 1.172, 21.115], [-12.676, 7.67, 21.115], [-13.824, -3.702, 21.115], [-16.122, 2.796, 21.115], [-12.101, 6.046, 23.44], [-15.548, 1.172, 23.44], [-10.952, 2.796, 23.44], [-6.357, 4.421, 23.44], [-14.399, -2.078, 23.44], [-9.803, -0.453, 23.44], [-9.229, 5.233, 23.44], [-12.675, 0.359, 23.44], [-8.08, 1.984, 23.44], [-17.271, -1.265, 23.44], [-11.527, -2.89, 23.44], [-13.824, 3.609, 23.44]]}, "structure_relaxed_by_DFT": {"cell_angstrom": [[-6.893, 4.874, 0.0], [-6.893, -9.748, 0.0], [0.0, 0.0, 28.94]], "elements": ["Mo", "Mo", "Mo", "Mo", "Mo", "Mo", "Mo", "Mo", "Mo", "Mo", "Mo", "Mo", "Mo", "Mo", "Mo", "Mo", "Mo", "Mo", "Si", "Si", "Si", "Si", "Si", "Si", "Mo", "Mo", "Mo", "Mo", "Mo", "Mo", "Mo", "Mo", "Mo", "Mo", "Mo", "Mo", "Mo", "Mo", "Mo", "Mo", "Mo", "Mo", "Si", "Si", "Si", "Si", "Si", "Si", "Mo", "Mo", "Mo", "Mo", "Mo", "Mo", "Mo", "Mo", "Mo", "Mo", "Mo", "Mo", "Mo", "Mo", "Mo", "Mo", "Mo", "Mo", "Si", "Si", "Si", "Si", "Si", "Si", "Mg", "Mg", "Mg", "Mg", "Mg", "Mg", "Ag", "Ag", "Ag", "Ag", "Ag", "Ag", "Mg", "Mg", "Mg", "Mg", "Mg", "Mg", "Ag", "Ag", "Ag", "Ag", "Ag", "Ag", "Mg", "Mg", "Mg", "Mg", "Mg", "Mg", "Ag", "Ag", "Ag", "Ag", "Ag", "Ag", "Mg", "Mg", "Mg", "Mg", "Mg", "Mg", "Ag", "Ag", "Ag", "Ag", "Ag", "Ag"], "positions_angstrom": [[-9.692, -2.466, 5.5], [-9.692, -7.34, 5.5], [-2.799, -2.466, 5.5], [-7.54, -4.854, 5.501], [-0.647, 0.02, 5.501], [-7.54, 0.02, 5.501], [-12.064, -3.655, 6.388], [-5.171, 1.219, 6.388], [-5.171, -3.655, 6.388], [-5.169, -6.092, 6.397], [-12.062, -6.092, 6.397], [-5.169, -1.218, 6.397], [-7.81, -2.436, 6.957], [-7.81, -7.31, 6.957], [-7.81, 2.439, 6.957], [-9.422, -4.875, 6.958], [-2.529, -0.001, 6.958], [-9.422, -0.001, 6.958], [-6.9, -4.874, 8.002], [-0.007, 0.001, 8.002], [-6.9, 0.001, 8.002], [-10.332, -2.438, 8.001], [-10.332, -7.312, 8.001], [-3.439, -2.438, 8.001], [-6.081, -7.311, 8.815], [-6.081, 2.437, 8.815], [-6.081, -2.437, 8.815], [-11.152, -4.874, 8.815], [-4.259, -0.0, 8.815], [-4.259, -4.874, 8.815], [-8.616, -3.656, 9.665], [-1.723, 1.218, 9.665], [-8.616, 1.218, 9.665], [-8.616, -1.218, 9.665], [-8.616, -6.093, 9.665], [-1.723, -1.218, 9.665], [-11.226, -2.436, 10.535], [-4.328, 2.436, 10.541], [-4.324, -2.438, 10.54], [-12.909, -4.874, 10.543], [-6.011, 0.001, 10.54], [-6.006, -4.874, 10.534], [-10.336, -4.876, 11.402], [-3.423, 0.001, 11.412], [-3.44, -4.872, 11.418], [-6.902, -7.313, 11.415], [-6.914, 2.437, 11.413], [-6.896, -2.434, 11.403], [-9.42, -2.431, 12.238], [-9.382, -7.31, 12.245], [-2.523, -2.44, 12.275], [-7.806, -4.874, 12.235], [-0.926, 0.004, 12.278], [-7.851, 0.001, 12.239], [-12.085, -3.656, 13.089], [-5.164, 1.22, 13.073], [-5.151, -3.658, 13.09], [-5.174, -6.092, 13.1], [-12.081, -6.086, 13.092], [-5.148, -1.227, 13.083], [-7.662, -2.43, 14.002], [-7.632, -7.3, 14.103], [-7.65, 2.4, 14.059], [-9.567, -4.869, 13.984], [-2.7, 0.043, 14.071], [-9.592, -0.018, 14.111], [-6.966, -4.817, 14.616], [-0.053, -0.044, 14.682], [-6.916, -0.045, 14.541], [-10.285, -2.496, 14.603], [-10.302, -7.242, 14.561], [-3.397, -2.405, 14.685], [-9.692, 6.504, 16.86], [-13.139, 2.024, 16.482], [-8.617, 3.615, 16.638], [-18.024, 0.283, 16.376], [-12.109, -1.262, 16.351], [-14.56, 5.535, 16.846], [-11.695, 4.505, 16.147], [-15.207, -0.795, 16.591], [-10.448, 1.053, 16.794], [-12.452, 7.452, 16.145], [-13.789, -3.552, 16.804], [-15.925, 3.102, 16.633], [-12.117, 6.035, 18.775], [-15.556, 1.155, 18.745], [-11.03, 2.935, 18.778], [-6.261, 4.296, 18.774], [-14.357, -1.992, 18.935], [-9.856, -0.521, 18.938], [-9.004, 5.168, 18.994], [-12.609, 0.394, 18.768], [-8.264, 2.05, 18.988], [-17.252, -1.228, 18.748], [-11.572, -2.933, 18.732], [-13.876, 3.562, 18.778], [-9.807, 6.855, 21.06], [-13.254, 1.981, 21.06], [-8.658, 3.606, 21.06], [-17.849, 0.357, 21.06], [-12.105, -1.268, 21.06], [-14.403, 5.231, 21.06], [-11.531, 4.418, 21.06], [-14.977, -0.456, 21.06], [-10.382, 1.169, 21.06], [-12.68, 7.668, 21.06], [-13.828, -3.705, 21.06], [-16.126, 2.794, 21.06], [-12.105, 6.043, 23.385], [-15.552, 1.169, 23.385], [-10.956, 2.794, 23.385], [-6.361, 4.418, 23.385], [-14.403, -2.08, 23.385], [-9.807, -0.456, 23.385], [-9.233, 5.231, 23.385], [-12.679, 0.357, 23.385], [-8.084, 1.981, 23.385], [-17.275, -1.268, 23.385], [-11.531, -2.893, 23.385], [-13.828, 3.606, 23.385]]}, "work_of_adhesion_is_capped": "The calculated work to part is larger than the metal's own work of cohesion, so the work of adhesion is the latter. The work to part is the interface's, and a margin of under about 0.1 J/m² doesn't settle which would break first.", "run_times": ["search of a film's placings with PET-MAD (120 atoms): 113 s on 16 vCPUs (AMD EPYC).", "r²SCAN+rVV10 relaxation of a slab, 5 runs (48 to 120 atoms): 69 to 290 s each on 16 vCPUs (AMD EPYC, Intel Xeon)."]}